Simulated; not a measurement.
{"formula": "NaAuH2", "space_group": "R-3m", "property": "band gap", "method": {"name": "HSE06, without phonons or spin–orbit coupling, but for the values that name the coupling", "program": "dft", "known_error": "In our tests on 150 semiconductors to which it gave 1 to 4 eV, HSE06 missed the measured gap by 0.3 eV on average, and was up to about 1 eV too narrow in ionic ones."}, "notes": ["HSE06's band edges were sought on its k-mesh, at points where the ground state's bands lie at or near their edges, and where its own levels pointed to a narrower gap. So a place that symmetry doesn't fix is usually taken from those bands, and is only rough.", "The change that spin–orbit coupling makes to the gap is from HSE06 made self-consistent with it.", "In our tests on 16 gaps under 4 eV, HSE06 with the coupling was 0.2 eV narrower than measured on average, and it can be 1 eV narrower in an ionic crystal.", "Coordinates of k are in the reciprocal axes of the conventional cell."], "structure": {"cell": {"a": 3.647, "c": 15.051}, "sites": [["Na", "3a", 0, 0, 0], ["Au", "3b", 0, 0, 0.5], ["H", "6c", 0, 0, 0.3914]], "relaxed_in": "r²SCAN", "starting_structure": "a calculated one, made by putting other elements into a structure from the Materials Project or the Crystallography Open Database and relaxing it with the learned potential PET-OMat"}, "values": {"band_gap_eV": 2.62, "gap_type": "indirect", "valence_top_at": "near k = (0.14, 0.43, 1)", "conduction_bottom_at": "near k = (0.52, 0, 0.02)", "least_direct_gap_eV": 2.75, "least_direct_gap_at": "near k = (0, 0.52, 0.09)", "band_gap_with_spin_orbit_eV": 2.48, "least_direct_gap_with_spin_orbit_eV": 2.57}, "ground_state": {"method": "r²SCAN", "program": "dft", "energy_above_hull_meV_per_atom": 0, "band_gap_eV": 2.2, "band_gap_with_spin_orbit_eV": 2.03, "magnetic_order": "none"}, "run_times": {"this_property": ["HSE06 single point with band energies, 2 runs (4 atoms): 6 s (108 k-points, bands at 4 k-points) and 9 s (196 k-points, bands at 5 k-points) on 16 vCPUs (Intel Xeon).", "HSE06+SOC single point with band energies (4 atoms, 108 k-points, bands at 4 k-points): 26 s on 16 vCPUs (Intel Xeon).", "Together these used 11 vCPU-minutes."]}}